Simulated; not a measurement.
{"formula": "La2HfVN5", "space_group": "Cmc2_1", "property": "surface energy and band edges", "of": {"face": "(1 0 0)", "termination": "La2HfVN5, with La2HfVN5 at 1.69 Å beneath it as cut"}, "method": {"name": "r²SCAN on a slab, with HSE06 for the band edges that are marked so", "program": "dft", "known_error": "In our tests on ten faces, ionisation energies were on average 0.4 eV off in HSE06 and 0.8 in r²SCAN, and up to 1.1 and 1.7 too low (MgO), and seven faces' affinities 0.3 and 0.4 eV off on average, and up to 0.9 and 1.2; the surface energy is untested."}, "notes": ["The cut breaks 15.7 La–N (2.52 to 2.97 Å), 5.2 Hf–N (2.17 to 2.33 Å) and 2.6 V–N (1.89 Å) bonds per nm², for the two new faces together.", "The slab is bare and stoichiometric. A learned potential (PET-OMat) chose its cut and starting positions, from which r²SCAN relaxed it, with its middle held. A reconstruction may have been missed.", "The values leave out spin–orbit coupling.", "The remaining notes are on the crystal's structure and ground state.", "The gap in r²SCAN is typically 20 to 30% too narrow, by our tests."], "caution": "Some of these results are doubtful; see the notes after them.", "structure": {"cell": {"a": 3.385, "b": 14.308, "c": 10.668}, "sites": [["La", "4a", 0, 0.1142, 0], ["La", "4a", 0, 0.136, 0.3448], ["Hf", "4a", 0, 0.2028, 0.6397], ["V", "4a", 0, 0.4494, 0.2416], ["N", "4a", 0, 0.0353, 0.6657], ["N", "4a", 0, 0.2929, 0.0132], ["N", "4a", 0, 0.3284, 0.2843], ["N", "4a", 0, 0.3432, 0.6653], ["N", "4a", 0, 0.4953, 0.8857]], "relaxed_in": "r²SCAN", "starting_structure": "a calculated one from the Alexandria database", "slab": {"atoms": 162, "thickness_A": 15.2, "surface_cell": {"a": 10.67, "b": 14.31, "gamma": 90.0}}}, "values": {"surface_energy_J_per_m2": 1.9, "ionisation_energy_eV": 3.57, "electron_affinity_eV": 2.32, "ionisation_energy_hse06_eV": 3.88, "electron_affinity_hse06_eV": 2.1, "gap_at_face_eV": 1.25, "tensile_surface_stress_averaged_over_directions_N_per_m": 0.1, "outer_atoms_move_out_from_slab_middle_A": {"N": {"least": -0.37, "greatest": -0.01}, "La": -0.12, "Hf": -0.31, "V": -0.03}}, "ground_state": {"method": "r²SCAN", "program": "dft", "energy_above_hull_meV_per_atom": 23, "magnetic_order": "none"}, "notes_on_the_results": {"notes": ["The surface stress isn't converged with thickness: a thinner slab gives 0.8 N/m."]}, "run_times": {"this_property": ["The learned potential PET-OMat, first guess at the structure, which DFT may not use (18 atoms): 10 s on 4 vCPUs (AMD EPYC).", "The learned potential PET-OMat, screening and relaxations of candidate slabs, 4 runs (at most 128 atoms): from 77 s (1 face) to 6.5 min (13 faces) on 16 vCPUs (AMD EPYC), summing to 13 min.", "r²SCAN relaxation in a fixed cell, 4 runs (cell with vacuum): from 29 s (36 atoms, 10 k-points, 7 steps) to 4.2 min (162 atoms, 4 k-points, 7 steps) on 16 vCPUs (Intel Xeon), summing to 7.3 min.", "r²SCAN single point, 6 runs: from 35 s (18 atoms, 54 k-points) to 76 s (36 atoms, 12 k-points, cell with vacuum) on 4 vCPUs (Intel Xeon), summing to 5.3 min.", "r²SCAN single point, 10 runs: from 35 s (54 atoms, 12 k-points, cell with vacuum) to 5.3 min (54 atoms, 80 k-points, cell with vacuum) on 16 vCPUs (Intel Xeon), summing to 20 min.", "r²SCAN single point with band energies, 2 runs (cell with vacuum): 96 s (54 atoms, 12 k-points, bands at 23 k-points) and 12 min (162 atoms, 4 k-points, bands at 12 k-points) on 16 vCPUs (Intel Xeon).", "r²SCAN single point with band energies, 2 runs (18 atoms, bands at 1 k-point): 21 s (24 k-points) and 36 s (81 k-points) on 4 vCPUs (Intel Xeon).", "HSE06 single point with band energies (18 atoms, 81 k-points, bands at 3 k-points): 2.0 min on 16 vCPUs (Intel Xeon).", "HSE06 single point, 2 runs (cell with vacuum): 3.6 min (36 atoms, 8 k-points) and 5.9 min (108 atoms, 2 k-points) on 16 vCPUs (Intel Xeon).", "Together these used 18 vCPU-hours.", "These runs were for 4 cuts of its faces together."]}}